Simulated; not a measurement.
{"formula": "Si3N4", "space_group": "P31c", "property": "point defect", "of": {"defect": "interstitial Li"}, "method": {"name": "HSE06 supercell at one k-point, with the atoms relaxed from where r²SCAN left them after a search in PBEsol, and corrected for its size, with r²SCAN's changes of energy in a larger supercell of 168 atoms", "program": "VASP 6.6.1, with our DFT code for the band gap and the permittivities, and pydefect 0.10.1 for the correction", "known_error": "This sort of defect wasn't checked systematically, but donors' levels deeper than 0.1 eV were 0.3 eV from measured ones on average, and anion vacancies' 0.5 eV; those tests had no larger supercell and no relaxation in the hybrid."}, "notes": ["Charges from +1 to −1 were calculated, in a supercell of 84 atoms whose images lie 9.6 Å apart. There, at one mean-value k-point, away from Γ, VASP relaxed 15 defect structures with PBEsol, and then, with r²SCAN, the best at each charge that the defect held. A relaxation stops, often at its first step in the second functional, once it is predicted to gain under 4 meV more in the first or 8 meV in the second, and that gain is counted. One that runs out of steps may have up to 50 meV left. The size correction (after Kumagai and Oba) uses a static permittivity of 7.6 to 7.8 by axis.", "The study in r²SCAN has these doubts. A charge more negative than 0 would be unusual for this defect, and isn't counted. Its last electrons may be trapped on the host's atoms beside it. Whether a charge more negative than +1 is stable isn't known, since that turns on an energy that this method can't give. The hybrid started only from its structures, so a level beside a charge of −1 isn't settled here either.", "Only its likeliest places were calculated, so a lower one may have been missed. Only the nearest neighbours are listed, so longer bonds may be left out.", "The remaining notes are on the crystal's structure and ground state.", "The gap in r²SCAN is typically 20 to 30% too narrow, by our tests."], "caution": "Some of these results are doubtful; see the notes after them.", "structure": {"cell": {"a": 7.752, "c": 5.62}, "sites": [["Si", "6c", 0.082, 0.5125, 0], ["Si", "6c", 0.0863, 0.8329, 0.2921], ["N", "2a", 0, 0, 0.2927], ["N", "2b", "1/3", "2/3", 0.9444], ["N", "6c", 0.0034, 0.6852, 0.0386], ["N", "6c", 0.0455, 0.3902, 0.2727]], "relaxed_in": "r²SCAN", "starting_structure": "a calculated one from the Materials Project"}, "values": {"host_band_gap_eV": 6.13, "stable_charges": [1], "further_charges_may_be_stable": true, "transition_levels": []}, "ground_state": {"method": "r²SCAN", "program": "our DFT code", "energy_above_hull_meV_per_atom": 0, "magnetic_order": "none"}, "notes_on_the_results": {"notes": ["VASP then relaxed the perfect cell and three of the defect's structures in HSE06, on the same lattice. The perfect cell's atoms moved by up to 0.01 Å, which gained 0.00 eV, and the defect's structures were given the same moves beforehand. The valence-band top is the perfect cell's highest level, moved by r²SCAN's step from its k-point to the true top, and the gap of 6.1 eV is HSE06's by our DFT code.", "With r²SCAN, VASP also relaxed the states that are stable or nearly so in a larger supercell, of 168 atoms whose images lie 13.4 Å apart, and corrected them likewise. That changed their energies by 0.00 eV at +1 and +0.14 eV at −1. HSE06 wasn't run in that cell, and its energies at those charges are given the same changes.", "As the Fermi level rises through the gap, the defect's charge seems to go from +1 to −1. (+1/−1) isn't settled: at a charge of 0, the search for a trapped electron found only one that has at most a quarter of its orbital on any one atom, and whose depth this method can't give. Such a carrier can still be a small polaron that one atom shares with its neighbours. By r²SCAN or r²SCAN+rVV10, with the self-interaction taken out, most that we examined had over two thirds of their orbital on seven atoms. Whatever that state's energy, the charges +1 and −1 cross 5.07 eV above the valence-band top and 1.06 eV below the conduction-band bottom, so the donor level is at least that deep. The charge of −1 may not be stable at all, since the state at a charge of 0 may lie lower.", "Counting from the valence-band top, the study from r²SCAN's energies, in the same gap, has (+1/−1) unsettled at 5.14 eV. Not all of that study's levels are settled.", "At a charge of +1, it has 6 N at 2.18 to 2.62 Å. At a charge of −1, it has 6 N at 2.25 to 2.73 Å and 1 Si at 2.67 Å, and one Si atom has moved 0.8 Å away from it.", "The defect's own relaxation in HSE06 gained 0.00 eV at +1 and 0.01 eV at −1.", "These further numbers aren't settled. A state at a charge of 0 isn't counted, since a carrier is held only weakly or loosely, and a distortion that wasn't calculated might trap it. If it is counted, then by HSE06's own states, at +1, 0 and −1, the metastable (+1/0) lies 0.58 eV below the conduction-band bottom, and the uncounted state at a charge of 0 misses being stable by 0.49 eV.", "HSE06 often makes so wide a gap too narrow, by a few tenths of an eV or, in the widest, by over 2 eV, so levels may lie further from one edge or both than is given, and one just inside the true gap may be missed.", "Another form of this crystal is 3 meV per atom lower, so this one may be unstable to a distortion that this supercell can't hold."]}, "run_times": {"this_property": ["Our DFT code, r²SCAN single point (28 atoms, 36 k-points): 8 s on 4 vCPUs (AMD EPYC).", "Our DFT code, HSE06 single point with band energies (28 atoms, 24 k-points, bands at 1 k-point): 51 s on 16 vCPUs (AMD EPYC).", "Our DFT code, r²SCAN single point with band energies (28 atoms, 80 k-points, bands at 4 k-points): 10 s on 4 vCPUs (AMD EPYC).", "Our DFT code, r²SCAN DFPT Γ-point phonons, permittivity and Born charges with their ground state (28 atoms, 36 k-points, 36-point k-mesh for the density and further k-points of its own for the field's response): 52 s on 16 vCPUs (AMD EPYC).", "pydefect, finite-size charge corrections, 25 runs: 2 to 3 s each on 4 vCPUs (AMD EPYC), summing to 55 s.", "Its runs, timed or not, include those on the perfect crystal, and the semilocal search for the defect's structures."]}}